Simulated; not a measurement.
{"formula": "SrAg2Ga", "space_group": "Pnma", "property": "Bader charges", "method": {"name": "r²SCAN, with Bader's analysis of the density", "program": "our DFT code", "known_error": "In our tests on over 100 crystals, our DFT code's and VASP's mean charges of an element differed by 0.01 e in the median, and by about 0.3 e at most, in perchlorates, where our DFT code's match a calculation with all the electrons."}, "notes": ["A Bader charge is not an oxidation state: in a salt it's usually smaller, and in an alloy it also counts how the atoms share the space.", "Our own script averages the atoms' charges, and gives any maximum of the density on a bond between two like atoms of a non-metal or metalloid to those atoms.", "Electrons between the atoms, as in an electride, count as an atom's unless the density has a maximum there."], "caution": "The crystal's structure or ground state is in some doubt; see the notes after the results.", "values": {"mean_charges_e": {"Sr": 1.37, "Ag": -0.58, "Ga": -0.2}, "mean_basin_volumes_Å3": {"Sr": 19.7, "Ag": 25.2, "Ga": 20.4}}, "structure": {"cell": {"a": 8.119, "b": 7.324, "c": 6.084}, "sites": [["Sr", "4c", 0.03, 0.25, 0.1402], ["Ag", "8d", 0.173, 0.057, 0.5902], ["Ga", "4c", 0.3699, 0.25, 0.8579]], "relaxed_in": "r²SCAN", "starting_structure": "a calculated one from the Alexandria database"}, "ground_state": {"method": "r²SCAN", "program": "our DFT code", "energy_above_hull_meV_per_atom": 49, "magnetic_order": "none"}, "notes_on_the_results": {"notes": ["The remaining notes are on the crystal's structure and ground state.", "Learned potentials relaxed some other structures of this formula and put them higher, and DFT didn't calculate them, so one may still be lower."]}, "run_times": {"this_property": ["Our DFT code, r²SCAN single point with Bader charges (16 atoms, 240 k-points): 15 s on 16 vCPUs (AMD EPYC)."]}}